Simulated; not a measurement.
{"title": "an adsorbed Rh atom taking O from the terrace, and leaving as RhO, on Rh(111) with 1 O on the cell's terrace", "sort": "a metal adatom's uptake of a ligand, and its desorption", "process": "chemical etching, by neutral molecules or atoms in a vacuum, with no ions, light or solvent", "equation": "*Rh + *O → RhO(g)", "notation": "A star marks an atom or group that is bound to the metal, and (g) one molecule in the gas. The adatom is written with every ligand that touches it, whether or not that also touches the terrace.", "surface": "Rh(111), with one Rh adatom as *Rh, and 1 further O on the terrace in each cell (1.0 per nm²). A learned potential relaxed 204 arrangements, and DFT 3 of the lowest that have just those ligands on the adatom, a further O near it and a whole terrace. The lowest that kept those ligands and the terrace in DFT is used, and another form may be lower.", "series": [{"series": "A metal's adatom takes a ligand from the terrace and desorbs (the element that it takes: O; the atoms of that element that it already has: 0; its other ligands, which are O atoms: 0; the atoms of that element on the cell's terrace: 1)", "what_changes": "the metal and its face", "here": "Rh on Rh(111)"}, {"series": "A metal's adatom takes a ligand from the terrace and desorbs (the metal and its face: Rh on Rh(111); the atoms of that element that it already has: 0; its other ligands, which are O atoms: 0; the atoms of that element on the cell's terrace: 1)", "what_changes": "the element that it takes", "here": "O"}, {"series": "A metal's adatom takes a ligand from the terrace and desorbs (the metal and its face: Rh on Rh(111); the element that it takes: O; its other ligands, which are O atoms: 0; the atoms of that element on the cell's terrace: 1)", "what_changes": "the atoms of that element that it already has", "here": 0}], "method": {"slab": "The slab was cut from the bulk crystal, with 4 atomic layers. The lowest 2 are held at the bulk's places. For this record DFT relaxed all but the 32 held atoms of the slab's 66 (Rh₆₅O), in a periodic cell of 10.71 by 10.71 Å at 120° (0.99 nm²) that is 20 Å high.", "dft": "Plane-wave PAW DFT, with a cutoff of 540 eV (around which the plane waves fade out), a 3×3 mesh of k-points centred on Γ, Gaussian smearing of 0.2 eV and a dipole correction. Each gas is one molecule in a box, at the same cutoff. Structures were converged on r²SCAN+rVV10's own forces, to 0.03 eV/Å unless a doubt says otherwise, by our optimiser, in which a learned potential only chooses the next point. Each energy is then a single point with a search for lower electronic states, magnetic ones included. That search keeps the metal's magnetic order.", "search": "Paths were searched with the potential PET-MAD (PET-MAD-S 1.6, learned from r²SCAN without spin), with D3(BJ) added. From 2 choices of reacting atoms it relaxed 95 poses with the bonds half made, tried to climb from 1 of them to saddles, and drove the bonds from 10 other starts, and found 11 paths, repeats included. The choices were of these sorts: with O pulled along the terrace; with O pulled off the terrace. 3 of the lowest paths were then tried in DFT. The record gives the lowest, preferring those without side reactions. Each saddle has a negative curvature in DFT, and was followed down on both sides. A lower path, or another reaction altogether, may exist. Beside those counts, a second search from 21 new starts, with another learned potential, offered DFT one further path. Lastly, a learned potential tried 155 hops, turns and uptakes, in search of a lower route, with any minima that the terrace's symmetry or an exchange of like atoms relates taken as one. That gave none.", "zero_point_terms": "They are harmonic, from the vibrations of 8 atoms at and around the reacting bonds, with all the others held.", "warnings": "The optimiser's points go through the program's interface for dynamics, which can warn of a trajectory's energy whenever the search jumps to an unrelated structure. A real change of electronic state at a given structure shows against its single point, and is then listed as a doubt."}, "known_errors": ["This sort of step hasn't been checked against measurements. In a related check of 14 measured bonds of H, O, Cl and I atoms to metals, r²SCAN+rVV10 overbound by a mean 12% (28% in the four with a halogen), where RPBE erred by 5%.", "In 25 such steps whose site and path were searched again, from other seeds and harder, the barrier moved by a mean 0.09 eV (16%). It fell by 0.1 to 0.2 eV in four, and rose by 0.1 to 0.5 eV in six. ", "Energies are electronic ones, extrapolated to no smearing, with no zero-point, thermal or entropy terms and no spin–orbit coupling. They hold for this slab and coverage, and the slab's size wasn't varied for this case.", "The adatom stands for one that a step edge, an ion or earlier etching has supplied, and the cost of making it isn't included. Real metals often etch through a thicker reacted layer, or as dimers and trimers, which weren't calculated."], "doubts": ["The leaving molecule has an open shell, for which semilocal DFT without spin–orbit coupling is less sure. That bears only on the energies to the gas.", "Some of these results are doubtful; see the notes after them."], "reacting_bonds": {"mechanism_searched": "The adatom binds one more O, which may also stay bound to the terrace. The path ends at the adsorbed RhO, if that has a minimum, and the desorption is then given only as an energy.", "bonds_to_form": ["Rh65–O66"], "bonds_free_to_break_or_stay": ["Rh64–O66", "Rh61–O66"]}, "outcome": "One saddle was found on the path. The step's largest rise is from the surface before the step to the products apart. At the path's end the new ligand is on 2 terrace atoms.", "values": [{"quantity": "barrier", "definition": "The energy of the saddle less that of the surface before the step.", "eV": {"r²SCAN+rVV10": 0.34, "rev-vdW-DF2": 0.35, "RPBE": 0.35}, "agreement": "The slab's 2 methods with dispersion span 0.01 eV, or 3% of r²SCAN+rVV10's value.", "zero_point_term_to_add_eV": {"r²SCAN+rVV10": -0.02}}, {"quantity": "reverse barrier", "definition": "The energy of the saddle less that of the path's end.", "eV": {"r²SCAN+rVV10": 0.15, "rev-vdW-DF2": 0.14, "RPBE": 0.14}, "agreement": "The slab's 2 methods with dispersion span 0.01 eV, or 7% of r²SCAN+rVV10's value.", "zero_point_term_to_add_eV": {"r²SCAN+rVV10": -0.02}}, {"quantity": "largest rise", "definition": "Each method's own largest rise from one state to a later one, between the reactants and the products, among the states that it calculated. In r²SCAN+rVV10 it's from the surface before the step to the products apart.", "eV": {"r²SCAN+rVV10": 4.58, "rev-vdW-DF2": 4.43, "RPBE": 3.27}, "agreement": "The slab's 2 methods with dispersion span 0.15 eV, or 3% of r²SCAN+rVV10's value.", "zero_point_term_to_add_eV": {"r²SCAN+rVV10": -0.04}}, {"quantity": "reaction energy", "definition": "The energy of the products apart less that of the surface before the step. It's negative where the step releases energy. The surface after was relaxed from this path's end, and may not be in its lowest form.", "eV": {"r²SCAN+rVV10": 4.58, "rev-vdW-DF2": 4.43, "RPBE": 3.27}, "agreement": "The slab's 2 methods with dispersion agree on the sign, and span 0.15 eV, or 3% of r²SCAN+rVV10's value. RPBE, without dispersion, has the same sign as r²SCAN+rVV10.", "zero_point_term_to_add_eV": {"r²SCAN+rVV10": -0.04}}, {"quantity": "reaction energy before anything leaves", "definition": "The energy of the path's end less that of the surface before the step. The path's end may not be the adsorbed product's lowest form.", "eV": {"r²SCAN+rVV10": 0.2, "rev-vdW-DF2": 0.21, "RPBE": 0.21}, "zero_point_term_to_add_eV": {"r²SCAN+rVV10": 0.0}}, {"quantity": "desorption energy of what leaves", "definition": "The energy of the products apart less that of the path's end. It includes the surface's relaxation afterwards, and no barrier to it was searched for. The path's end may not be the adsorbed product's lowest form.", "eV": {"r²SCAN+rVV10": 4.38, "rev-vdW-DF2": 4.22, "RPBE": 3.06}, "agreement": "The slab's 2 methods with dispersion agree on the sign, and span 0.16 eV, or 4% of r²SCAN+rVV10's value. RPBE, without dispersion, has the same sign as r²SCAN+rVV10.", "zero_point_term_to_add_eV": {"r²SCAN+rVV10": -0.04}}], "rate_constants": {"about": "log₁₀ of rates in s⁻¹ over one saddle at one site, by harmonic transition-state theory. Each takes its method's energies, and r²SCAN+rVV10's quantum vibrations of the atoms that the zero-point terms cover, with those under 50 cm⁻¹ raised to that. The spread is that of the methods with dispersion. It isn't the whole error, since tunnelling, other paths, anharmonic motion and the other atoms' entropy are left out. None is given where a barrier is too low for the theory, or from a molecule that the method binds by under 3kT. They haven't been checked against measurements, and aren't rates of growth or etching.", "tables": [{"of": "From the surface before the step over the saddle. The products lie above this saddle, so the whole step can be far slower.", "rates": [{"celsius": 25, "log10_per_second": {"r²SCAN+rVV10": 7.1, "rev-vdW-DF2": 7.1, "RPBE": 7.0}, "spread_in_decades": 0.0}, {"celsius": 250, "log10_per_second": {"r²SCAN+rVV10": 9.6, "rev-vdW-DF2": 9.6, "RPBE": 9.5}, "spread_in_decades": 0.0}, {"celsius": 600, "log10_per_second": {"r²SCAN+rVV10": 10.9, "rev-vdW-DF2": 10.9, "RPBE": 10.9}, "spread_in_decades": 0.0}]}, {"of": "Backwards from the path's end over the saddle.", "rates": [{"celsius": 25, "log10_per_second": {"r²SCAN+rVV10": 10.6, "rev-vdW-DF2": 10.8, "RPBE": 10.7}, "spread_in_decades": 0.2}, {"celsius": 250, "log10_per_second": {"r²SCAN+rVV10": 11.6, "rev-vdW-DF2": 11.7, "RPBE": 11.7}, "spread_in_decades": 0.1}, {"celsius": 600, "log10_per_second": {"r²SCAN+rVV10": 12.2, "rev-vdW-DF2": 12.2, "RPBE": 12.2}, "spread_in_decades": 0.0}]}]}, "notes": ["A separate search found no form of the adsorbed product that lies more than 0.05 eV below the path's end in r²SCAN+rVV10.", "In rev-vdW-DF2 the atoms' moments differ much from r²SCAN+rVV10's in the surface before the step, the saddle, the path's end and the surface after the step.", "In RPBE the atoms' moments differ much from r²SCAN+rVV10's in the surface before the step, the saddle, the path's end and the surface after the step."], "states": {"about": "All of these are r²SCAN+rVV10's, unless a key names another method. An atom's number is its place in the cell, and a bonded neighbour is any atom within about 1.3 times the sum of the covalent radii, which at a saddle can be a mere contact. Energies count from the surface before the step, with any arriving gas far away. An imaginary wavenumber is from DFT's curvature along a direction that the optimiser's model gave, so its size is a lower limit. Atoms' moments are Hirshfeld's. Where a molecule has no bound empty level, its LUMO is a state of its box. A d band's centre is taken from 10 eV below the Fermi level to 5 eV above. The dipole is the whole cell's, and is positive where its positive end is on top.", "in_order": [{"state": "the surface before the step", "is": "a minimum", "energy_eV": 0.0, "lengths_Å": {"Rh65–O66": 4.18, "Rh64–O66": 1.99, "Rh61–O66": 1.98}, "bonded_neighbours_Å": {"Rh61": "O66 1.98, 9 Rh at 2.65 to 2.74", "Rh64": "O66 1.99, 9 Rh at 2.65 to 2.73", "Rh65": "Rh56 2.45, Rh52 2.46, Rh53 2.46", "O66": "Rh61 1.98, Rh49 1.99, Rh64 1.99"}, "bader_charges_e": {"Rh61": 0.21, "Rh64": 0.2, "Rh65": 0.05, "O66": -0.79}, "moments_muB": {"cell": 3.97, "Rh61": -0.19, "Rh64": -0.1, "Rh65": 0.89, "O66": 0.01}, "work_function_eV": 4.88, "d_band_centres_from_the_fermi_level_eV": {"Rh61": -2.09, "Rh64": -2.1, "Rh65": -1.58}, "cell's_moment_by_method_muB": {"r²SCAN+rVV10": 4.0, "rev-vdW-DF2": 0.0, "RPBE": 0.0}, "dipole_e_Å": 0.2}, {"state": "the path's start", "is": "a minimum", "energy_eV": 0.0, "lengths_Å": {"Rh65–O66": 4.18, "Rh64–O66": 1.99, "Rh61–O66": 1.98}}, {"state": "the saddle", "is": "a saddle", "energy_eV": 0.34, "lengths_Å": {"Rh65–O66": 2.32, "Rh64–O66": 2.01, "Rh61–O66": 2.25}, "angles_deg": {"Rh64–O66–Rh65": 105, "Rh61–O66–Rh65": 148}, "imaginary_wavenumber_per_cm": 166, "bonded_neighbours_Å": {"Rh61": "O66 2.25, 9 Rh at 2.67 to 2.72", "Rh64": "O66 2.01, 9 Rh at 2.65 to 2.75", "Rh65": "O66 2.32, Rh52 2.46, Rh49 2.49, Rh53 2.59", "O66": "Rh49 1.98, Rh64 2.01, Rh61 2.25, Rh65 2.32"}, "bader_charges_e": {"Rh61": 0.11, "Rh64": 0.19, "Rh65": 0.23, "O66": -0.84}, "moments_muB": {"cell": 2.91, "Rh61": -0.35, "Rh64": -0.15, "Rh65": 0.92, "O66": 0.04}, "work_function_eV": 4.84, "dipole_e_Å": 0.22, "other_bonds_since_the_reactants": "Rh49–Rh65 formed, and Rh56–Rh65 parted"}, {"state": "the path's end", "is": "a minimum", "energy_eV": 0.2, "lengths_Å": {"Rh65–O66": 1.95, "Rh64–O66": 2.05, "Rh61–O66": 2.83}, "bonded_neighbours_Å": {"Rh61": "9 Rh at 2.61 to 2.74", "Rh64": "O66 2.05, 9 Rh at 2.68 to 2.76", "Rh65": "O66 1.95, Rh52 2.43, Rh49 2.57, Rh53 2.64", "O66": "Rh65 1.95, Rh49 1.98, Rh64 2.05"}, "bader_charges_e": {"Rh61": 0.01, "Rh64": 0.18, "Rh65": 0.32, "O66": -0.8}, "moments_muB": {"cell": 0.85, "Rh61": -0.44, "Rh64": -0.19, "Rh65": -0.34, "O66": -0.02}, "work_function_eV": 4.86, "dipole_e_Å": 0.21, "other_bonds_since_the_reactants": "Rh49–Rh65 formed, and Rh56–Rh65 parted"}, {"state": "the surface after the step", "is": "a minimum", "bonded_neighbours_Å": {"Rh61": "9 Rh at 2.66 to 2.68", "Rh64": "9 Rh at 2.66 to 2.68"}, "bader_charges_e": {"Rh61": -0.05, "Rh64": -0.05}, "moments_muB": {"cell": 0.5, "Rh61": -0.46, "Rh64": -0.46}, "work_function_eV": 5.22, "cell's_moment_by_method_muB": {"r²SCAN+rVV10": 0.5, "rev-vdW-DF2": 0.0, "RPBE": 0.0}, "dipole_e_Å": 0.01}, {"state": "the leaving gas", "is": "a molecule of RhO", "lengths_Å": {"Rh65–O66": 1.69}, "bonded_neighbours_Å": {"Rh65": "O66 1.69", "O66": "Rh65 1.69"}, "bader_charges_e": {"Rh65": 0.57, "O66": -0.57}, "moments_muB": {"molecule": 3.0, "Rh65": 2.13, "O66": 0.87}, "homo_lumo_gap_eV": {"r²SCAN+rVV10": 1.36}}]}, "structures": {"about": "Positions in Å of the reacting groups and the atoms that hold them, with the vacuum along +z. The minima and saddles are r²SCAN+rVV10's. The slab is periodic in its plane, so two bonded atoms may be printed a cell apart.", "the path's start": "Rh49 0.01 6.20 12.59; Rh52 1.34 3.82 12.52; Rh53 2.68 6.26 12.52; Rh56 4.08 3.83 12.52; Rh61 -2.70 6.20 12.58; Rh64 -1.35 3.85 12.58; Rh65 2.71 4.65 14.39; O66 -1.35 5.42 13.80", "the saddle": "Rh49 -0.01 6.26 12.50; Rh52 1.37 3.81 12.51; Rh53 2.66 6.20 12.56; Rh56 4.02 3.87 12.52; Rh61 -2.69 6.20 12.57; Rh64 -1.34 3.86 12.57; Rh65 1.16 5.28 14.47; O66 -1.09 5.35 13.90", "the path's end": "Rh49 -0.04 6.26 12.57; Rh52 1.39 3.79 12.47; Rh53 2.69 6.20 12.54; Rh56 4.04 3.87 12.52; Rh61 -2.74 6.22 12.50; Rh64 -1.31 3.88 12.62; Rh65 1.24 5.14 14.48; O66 -0.66 5.15 14.09"}, "notes_on_the_results": {"doubts": ["In r²SCAN+rVV10 this slab is slightly lower with weak magnetic moments, which are probably an artefact of the functional.", "The program warned of the electronic state or energy of the surface before the step (lower energy magnetic state).", "The program warned of the electronic state or energy of the path's start (lower energy magnetic state).", "The program warned of the electronic state or energy of the path's end (changed order, unconfirmed state)."]}, "run_times": ["search for an adatom's site with the learned potential PET-MAD and D3(BJ), 2 runs (66 atoms): 200 to 288 s each on 16 vCPUs (Intel Xeon).", "r²SCAN+rVV10 relaxation, with the learned potential PET-MAD choosing the steps, 11 runs (64 to 66 atoms): 163 to 5,596 s each on 16 vCPUs (AMD EPYC, Intel Xeon, Intel Xeon 6975P-C).", "r²SCAN+rVV10 single point, with a search for lower electronic states, 14 runs (64 to 66 atoms): 592 to 3,552 s each on 16 vCPUs (AMD EPYC, AMD EPYC 9755, Intel Xeon).", "r²SCAN+rVV10 relaxations of a molecule in the DFT code, from several shapes and spins (2 atoms): 375 s on 8 vCPUs (AMD EPYC).", "search for the step's paths with the learned potential PET-MAD and D3(BJ) (66 atoms): 444 s on 16 vCPUs (AMD EPYC).", "starts for a second search with the learned potential PET-MAD and D3(BJ) (66 atoms): 176 s on 8 vCPUs (Intel Xeon).", "searches for saddles and their ends with a learned potential, and not DFT, 6 runs (66 atoms): 14 to 58 s each on one shared H100.", "single points on a second search's paths with the learned potential PET-MAD and D3(BJ) (66 atoms): 30 s on 4 vCPUs (AMD EPYC).", "r²SCAN+rVV10 search for saddles and their ends in the DFT code, with the learned potential PET-MAD choosing the steps (66 atoms): 4,569 s on 16 vCPUs (AMD EPYC).", "r²SCAN+rVV10 relaxation of a molecule in the DFT code, with the learned potential PET-MAD choosing the steps, 2 runs (2 atoms): 56 to 81 s each on 8 vCPUs (AMD EPYC 9755).", "r²SCAN+rVV10 single point of a molecule in the DFT code, with a search for lower electronic states, 2 runs (2 atoms): 65 to 78 s each on 8 vCPUs (AMD EPYC 9755).", "rev-vdW-DF2 single point of a molecule in the DFT code, with a search for lower electronic states (2 atoms): 49 s on 8 vCPUs (AMD EPYC 9755).", "RPBE single point of a molecule in the DFT code, with a search for lower electronic states (2 atoms): 37 s on 8 vCPUs (AMD EPYC 9755).", "rev-vdW-DF2 single point, with a search for lower electronic states, 2 runs (66 atoms): 320 to 747 s each on 16 vCPUs (Intel Xeon, Intel Xeon 6975P-C).", "RPBE single point, with a search for lower electronic states, 2 runs (66 atoms): 303 to 393 s each on 16 vCPUs (Intel Xeon).", "rev-vdW-DF2 single points on 3 structures in the DFT code, with a search for lower electronic states (66 atoms): 1,455 s on 16 vCPUs (AMD EPYC 9755).", "RPBE single points on 3 structures in the DFT code, with a search for lower electronic states (66 atoms): 1,334 s on 16 vCPUs (AMD EPYC 9755).", "r²SCAN+rVV10 force constants by finite differences in the DFT code, 4 runs (64 to 66 atoms): 2,595 to 8,037 s each on 16 vCPUs (AMD EPYC, AMD EPYC 9755, Intel Xeon).", "r²SCAN+rVV10 force constants by finite differences in the DFT code (2 atoms): 139 s on 8 vCPUs (AMD EPYC 9755).", "relaxations with a learned potential, and not DFT (66 atoms): 1 s on one shared H100."]}